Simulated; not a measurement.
{"what": "The passage of one Bi atom through monolayer h-BN with a single B vacancy whose 3 rim atoms are replaced by O.", "series": ["Metals through monolayer h-BN with a single B vacancy whose 3 rim atoms are replaced by O (the metal changes)", "Bi through openings in monolayer h-BN (the opening changes)"], "method": "Plane-wave PAW DFT in our DFT code, with a smooth cutoff about 540 eV, Gaussian smearing of 0.01 eV, a dipole correction and a search for lower electronic states at each minimum and top. Structures, and every value that names no other method, are from r²SCAN+rVV10 on Γ alone, at its own lattice constant. The values of HSE06+rVV10, rev-vdW-DF2, RPBE are single points at those structures, and not their own minima or saddles. HSE06's rVV10 has our DFT code's own fitted damping. RPBE has no dispersion. The periodic cell is neutral, with one guest, and the sheet free-standing, with no substrate, metal film or field. Energies are static, with no zero-point or thermal terms, and with collinear spin and no spin–orbit coupling.", "search": "The learned potential PET-MAD-S 1.6 proposed the structures: it dropped the atom on up to ten spots of each face (or of one, where they're alike) and put it at 16 random places in the sheet, all within 2.3 Å of the defect's middle, and relaxed 14 ways through, of which 1 had its minima relaxed in DFT. The minima and tops given here were then relaxed in r²SCAN+rVV10, with every atom free and the cell fixed, the tops by a climbing elastic band. The atom was also dropped into the widest channel in r²SCAN+rVV10 itself. The path is the lowest over all those hops, which may be joined through copies by symmetry. Hops that looked far lower than the highest weren't climbed. No path was tried on which the atom stays behind in place of one of the sheet's, so a lower route may exist.", "lab_check": "The barriers are unchecked, as we found no measured one for a metal's passage through a known opening. Against related measurements, mostly on supported sheets or bulk crystals, r²SCAN+rVV10 missed two of our marks. Taking a top under the free atom's energy plus 0.3 eV as passable, it gave 4 of 5 reported outcomes (3 of them inferred with DFT's help), but not the only one that was blocked, Au at bilayer silica. For K on graphene it gave a binding 46% (0.46 eV) stronger, and a height just over 7% lower, than those on graphite, against marks of 25% and 7%. It met our marks on 6 bond lengths in graphene's holes (1.2% off on average; 4 are EXAFS fits of N-doped carbon powders) and on adatoms' sites and magnetism (5 of 6 right, but not Co's site).", "known_errors": "The search can miss a lower path or minimum. A second one, with other random starts and twice the effort, moved 5 of 58 random cases' barriers by over 0.1 eV: one down by 0.4 eV (53%), and four up by 8 to 14%. Another learned potential led DFT to a barrier over 0.1 eV lower in 2 of 27 (by 4 to 5%), and to such a deeper minimum in 1 of 28 (by 7% of its binding). Cells about twice as large moved 10 barriers by 0.05 eV on average (1.5% of their mean, but 45% of the smallest), and their binding energies by up to 7%, though the cases that depend most on the k-mesh weren't among them. In 4 cases VASP, on the same structures, differed by up to 0.02 eV in the barrier (at most 8%) and up to 0.13 eV in the binding energy (29% of that one).", "definitions": "A minimum counts if the guest has pulled none of the sheet's atoms from its place and lies within 3.1 Å of the defect's axis, or else only where no other was found. A landing is the lowest such one that an atom dropped from that side relaxed into, which can lie within the sheet, or at which the proposed paths stopped at over 0.5 Å from the middle on that side, if the way from there has the same top. A barrier is the path's top over that landing, so it leaves out the energy to get away again afterwards. The binding energy is the free atom's and the empty sheet's, less that of the deepest minimum that counts, which needn't lie on the path. A height is over the sheet's middle plane, as that lies about the atom. The solid metal is rhombohedral Bi.", "empty_sheet": {"cell": "O3B35N33", "unstrained_lattice_constant_A": 2.499, "faces_are_alike": true, "widest_straight_channel_radius_to_the_nuclei_A": 1.54, "buckling_A": 0.01, "cell_moment_muB": {"r²SCAN+rVV10": 0.0, "HSE06+rVV10": 0.0, "rev-vdW-DF2": 0.0, "RPBE": 0.0}, "highest_filled_and_lowest_empty_level_from_the_upper_vacuum_eV": {"r²SCAN+rVV10": [-6.14, -0.83], "HSE06+rVV10": [-6.69, -1.02]}, "about": "This is the lowest form that was found from starts near the plain cut. One whose atoms have hopped to other sites could be lower.", "largest_move_as_the_opening_relaxed_A": 0.1}, "free_atom_moment_muB": {"r²SCAN+rVV10": 3.0, "HSE06+rVV10": 3.0, "rev-vdW-DF2": 3.0, "RPBE": 3.0}, "outcome": "In r²SCAN+rVV10 the cell's moment is 3 μB at the upper landing and 1 at the top, so the barrier assumes that the spin changes freely on the way.", "energies": {"barrier_from_above_eV": {"r²SCAN+rVV10": 6.15, "HSE06+rVV10": 6.11, "rev-vdW-DF2": 5.54, "RPBE": 5.78}, "binding_energy_eV": {"r²SCAN+rVV10": 0.21, "HSE06+rVV10": 0.2, "rev-vdW-DF2": 0.2, "RPBE": -0.12}, "top_over_the_free_atom_eV": {"r²SCAN+rVV10": 5.95, "HSE06+rVV10": 5.9, "rev-vdW-DF2": 5.34, "RPBE": 5.89}, "deepest_minimum_over_the_solid_metal_eV": {"r²SCAN+rVV10": 2.34}, "top_over_the_solid_metal_eV": {"r²SCAN+rVV10": 8.49}, "deepest_minimum_over_an_adatom_on_the_perfect_sheet_eV": {"r²SCAN+rVV10": -0.03, "HSE06+rVV10": -0.02, "rev-vdW-DF2": -0.02, "RPBE": 0.0}, "top_over_an_adatom_on_the_perfect_sheet_eV": {"r²SCAN+rVV10": 6.12, "HSE06+rVV10": 6.09, "rev-vdW-DF2": 5.51, "RPBE": 5.78}}, "agreement": {"barrier_from_above": "The 4 functionals span 0.61 eV (10% of r²SCAN+rVV10's value), and agree on the sign.", "binding_energy": "The 4 functionals span 0.33 eV (157% of r²SCAN+rVV10's value), and differ in sign.", "top_over_the_free_atom": "The 4 functionals span 0.61 eV (10% of r²SCAN+rVV10's value), and agree on the sign."}, "rates": {"about": "log₁₀ of the passages a second of an atom at the upper landing, by Arrhenius's law with an assumed, and not calculated, attempt frequency of 10¹³ per second. It leaves out getting away on the far side, and the atom's leaving by easier ways.", "at_100_C": {"r²SCAN+rVV10": -70.1, "HSE06+rVV10": -69.5, "rev-vdW-DF2": -61.8, "RPBE": -65.1, "spread_in_decades": 8.2}, "at_400_C": {"r²SCAN+rVV10": -33.0, "HSE06+rVV10": -32.7, "rev-vdW-DF2": -28.5, "RPBE": -30.3, "spread_in_decades": 4.6}}, "landing_from_above": {"height_A": 3.29, "nearest_neighbours_A": {"O": [3.65, 3.65, 3.65]}, "guest_hirshfeld_moment_muB": 2.82, "guest_bader_charge_e": 0.04, "largest_move_of_a_sheet_atom_A": 0.03, "cell_moment_muB": {"r²SCAN+rVV10": 3.0, "HSE06+rVV10": 3.0, "rev-vdW-DF2": 3.0, "RPBE": 3.0}, "highest_filled_and_lowest_empty_level_from_the_upper_vacuum_eV": {"r²SCAN+rVV10": [-5.14, -2.69], "HSE06+rVV10": [-5.42, -2.78]}}, "top_of_the_path": {"height_A": 0.12, "nearest_neighbours_A": {"B": [2.21, 2.49], "O": [2.24]}, "guest_hirshfeld_moment_muB": 0.66, "guest_bader_charge_e": 0.86, "sheet_bonds_opened": ["B–O from 1.37 to 3.13 Å"], "largest_move_of_a_sheet_atom_A": 2.07, "cell_moment_muB": {"r²SCAN+rVV10": 1.0, "HSE06+rVV10": 1.0, "rev-vdW-DF2": 1.0, "RPBE": 1.0}, "highest_filled_and_lowest_empty_level_from_the_upper_vacuum_eV": {"r²SCAN+rVV10": [-4.16, -2.85], "HSE06+rVV10": [-4.46, -2.7]}, "energy_of_bending_the_sheet_alone_eV": 8.17}, "path": {"about": "From above to below, in r²SCAN+rVV10. Energies count from the landing from above, and the images' include the smearing's entropy.", "steps": [{"minimum_eV": 0.0, "height_A": 3.29, "nearest_neighbours_A": {"O": [3.65, 3.65, 3.65]}}, {"hop": "climbed", "top_eV": 6.15, "images_height_A": [3.29, 3.22, 2.63, 1.96, 1.62, 0.12, -1.38, -1.9, -2.01], "images_eV": [0.0, 0.08, 0.84, 3.26, 4.51, 6.15, 3.54, 2.63, 2.44], "images_cell_moment_muB": [3.0, 3.0, 3.0, 1.0, 1.0, 1.0, 1.0, 1.0, 1.0]}, {"minimum_eV": 2.44, "height_A": -2.01, "nearest_neighbours_A": {"O": [2.09], "B": [2.35]}}, {"hop": "not climbed, as it looked far lower than the highest"}, {"minimum_eV": 0.0, "height_A": -3.29, "nearest_neighbours_A": {"O": [3.65, 3.65, 3.65]}}], "crosses_this_far_from_the_axis_A": 0.6}, "structures": {"about": "Cartesian positions in Å, from r²SCAN+rVV10, of the guest and of 24 of the sheet's atoms about its way.", "cell": [[14.996, 0.0, 0.0], [-7.498, 12.987, 0.0], [0.0, 0.0, 14.0]], "empty": ["O 1.34 -0.77 0.00", "B -1.22 2.17 0.00", "O 0.00 1.54 0.00", "N -1.25 3.62 0.00", "B 1.27 -2.14 0.00", "N 2.51 -2.89 0.00", "B 2.49 -0.03 0.00", "N 3.76 -0.73 0.00", "B 1.22 2.17 0.00", "N 2.46 1.42 0.00", "B 0.00 4.34 0.00", "N 1.25 3.62 0.00", "B 3.76 -2.17 0.00", "B 3.72 2.15 0.00", "N -3.76 -0.73 0.00", "B -3.76 -2.17 0.00", "N -2.51 -2.89 0.00", "B -2.49 -0.03 0.00", "O -1.34 -0.77 0.00", "B -3.72 2.15 0.00", "N -2.46 1.42 0.00", "B 0.00 -4.30 0.00", "B -1.27 -2.14 0.00", "N 0.00 -2.84 0.00"], "landing_from_above": ["Bi 0.00 -0.01 3.27", "O 1.34 -0.77 -0.04", "B -1.22 2.17 -0.02", "O 0.00 1.54 -0.04", "N -1.25 3.62 0.00", "B 1.27 -2.14 -0.02", "N 2.51 -2.89 -0.01", "B 2.49 -0.03 -0.02", "N 3.76 -0.73 0.00", "B 1.22 2.17 -0.02", "N 2.46 1.42 -0.02", "B 0.00 4.34 0.00", "N 1.25 3.62 0.00", "B 3.76 -2.17 0.00", "B 3.72 2.15 0.00", "N -3.76 -0.73 -0.01", "B -3.76 -2.17 0.00", "N -2.51 -2.89 -0.01", "B -2.49 -0.03 -0.02", "O -1.34 -0.77 -0.04", "B -3.72 2.15 0.00", "N -2.46 1.42 -0.02", "B 0.00 -4.30 0.00", "B -1.27 -2.14 -0.02", "N 0.00 -2.84 -0.02"], "top_of_the_path": ["Bi -0.48 -0.34 -0.23", "O 1.48 -0.86 0.97", "B -1.26 2.35 -1.00", "O 0.05 1.90 -1.30", "N -1.27 3.70 -0.51", "B 1.35 -2.27 0.89", "N 2.57 -2.96 0.66", "B 2.49 -0.06 0.35", "N 3.75 -0.75 0.28", "B 1.19 2.24 -0.55", "N 2.35 1.36 -0.10", "B -0.01 4.38 -0.30", "N 1.24 3.64 -0.25", "B 3.79 -2.20 0.43", "B 3.66 2.11 -0.04", "N -3.74 -0.70 -0.51", "B -3.67 -2.13 -0.14", "N -2.45 -2.90 0.23", "B -2.71 0.07 -1.27", "O -1.82 -0.56 -2.01", "B -3.75 2.22 -0.57", "N -2.53 1.57 -1.01", "B 0.04 -4.41 0.69", "B -1.18 -2.30 0.52", "N 0.06 -2.98 0.91"]}, "run_times": ["relaxation with r²SCAN+rVV10 in our DFT code (2 atoms): 4 s on 8 vCPUs (AMD EPYC).", "starting structures, relaxed by the learned potential PET-MAD-S 1.6 (71 atoms): 59 s on 4 vCPUs (AMD EPYC).", "r²SCAN+rVV10 relaxations in our DFT code, with searches for lower electronic states, 10 runs (71 to 72 atoms): 30 to 786 s each on 16 vCPUs (AMD EPYC, Intel Xeon).", "a search for resting places and paths, by the learned potential PET-MAD-S 1.6 (72 atoms): 1,177 s on 8 vCPUs (Intel Xeon).", "r²SCAN+rVV10 climbing elastic band in our DFT code, with a search for lower electronic states at its top (72 atoms): 827 s on 16 vCPUs (AMD EPYC).", "single points in our DFT code, with searches for lower electronic states, by r²SCAN+rVV10, rev-vdW-DF2, RPBE, 4 runs (1 to 72 atoms): 58 to 227 s each on 16 vCPUs (AMD EPYC).", "HSE06+rVV10 single point in our DFT code, started from r²SCAN+rVV10's, with searches for lower electronic states, 4 runs (1 to 72 atoms): 13 to 24 s each on one H200.", "single points in our DFT code, with searches for lower electronic states, by r²SCAN+rVV10 (71 atoms): 154 s on 16 vCPUs (Intel Xeon).", "r²SCAN+rVV10 relaxation of the solid metal in our DFT code (2 atoms): 20 s on 8 vCPUs (AMD EPYC)."]}